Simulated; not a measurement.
{"formula": "HfZrSi2O8", "space_group": "I-4m2", "property": "second-order optical susceptibility", "method": {"name": "r²SCAN perturbation theory to third order, for the electrons at low frequency with the ions held", "program": "The DFT code, with our own scripts for the figures over directions", "known_error": "In our tests on 17 crystals with gaps over 1.5 eV in r²SCAN, a main entry was typically 15% from the one measured with infrared light and at worst 3 times it, in NaNO₂, and small entries were far rougher."}, "notes": ["The response has local fields but no excitons, and keeps r²SCAN's own gap, which is about 5.4 eV on its k-mesh, though a mesh can miss the band edges.", "d is half of χ⁽²⁾, in Voigt's notation with x, y and z along a, b and c. Symmetry, and Kleinman's at low frequency, gives the entries that aren't listed, and all change sign in the inverted crystal.", "A powder's d is Kurtz and Perry's root mean square over orientations, which ignores phase matching. The largest d is a size, without its sign.", "Miller's ratio is the powder's d over the cube of the mean linear susceptibility.", "The values leave out spin–orbit coupling.", "The remaining notes are on the crystal's structure and ground state.", "The gap in r²SCAN is typically 20 to 30% too narrow, by our tests."], "values": {"powder_d_pm_per_V": 0.04, "largest_d_with_pump_and_harmonic_polarised_alike_pm_per_V": 0.06, "light_polarised_for_that_d": "at θ = 55° from z and φ = 0° from x", "d_pm_per_V": {"d31": -0.05}, "refractive_indices_for_light_polarised": {"across c": 1.93, "along c": 1.981}, "miller_ratio_pm_per_V": 0.002}, "structure": {"cell": {"a": 6.603, "c": 5.98}, "sites": [["Hf", "2a", 0, 0, 0], ["Zr", "2c", 0, 0.5, 0.25], ["Si", "2b", 0, 0, 0.5], ["Si", "2d", 0, 0.5, 0.75], ["O", "8i", 0.1836, 0, 0.6804], ["O", "8i", 0.315, 0, 0.0712]], "relaxed_in": "r²SCAN", "starting_structure": "a calculated one from the Alexandria database"}, "ground_state": {"method": "r²SCAN", "program": "dft", "energy_above_hull_meV_per_atom": 0, "magnetic_order": "none"}, "run_times": {"this_property": ["r²SCAN DFPT Raman tensors and χ⁽²⁾ with their ground state (12 atoms, 3×3×3 k-mesh, 4×4×4 k-mesh for the density and further k-points of its own for the field's response): 24 s on 16 vCPUs (AMD EPYC)."]}}